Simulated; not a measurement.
{"formula": "Li2CoBr4", "space_group": "P2/m", "property": "relaxed structure and formation energy", "method": {"name": "r²SCAN+U (U = 2.3 eV on Co)", "program": "dft", "known_error": "On oxides and halides with a U in our tests, it missed measured formation enthalpies by 0.03 eV per atom and volumes by 1% on average. Its competing phases and elements may have used any of our builds. Put on one zero, their energies agreed within 0.13 meV per atom in nine of ten, but about one magnetic run in fifty ended in another state."}, "notes": ["A learned potential took the relaxation's first steps, and DFT finished it. No distortion of lower symmetry was looked for, except any that an order of spins or orbitals brings, so the crystal may be unstable against one.", "The hull is built from a list of measured and predicted phases of these elements, in the same method. Most of those were relaxed by a learned potential and then loosely by DFT, which in a few left the potential's cell as it was.", "The energies of the metals with a U, and of O₂, F₂ and Cl₂, each have a shift that is fitted to measured formation enthalpies.", "A label such as Li1 counts that element's sites, in the structure's order.", "The formation energy is relative to bcc Li, Co's fitted energy and solid Br₂.", "Its gap is called direct or indirect in the zone of the magnetic cell, which is twice as large as the crystal's primitive cell and folds its bands.", "In our tests on five chlorides and bromides, the gap in r²SCAN with a U was up to 1.5 eV too narrow.", "r²SCAN+U can choose the wrong magnetic order, or give one to a crystal that really has none.", "With a U, an order of the d orbitals can distort a crystal far more than it really does."], "caution": "Some of these results are doubtful; see the notes after them.", "structure": {"cell": {"a": 6.671, "b": 3.819, "c": 6.712, "beta": 109.26}, "sites": [["Li", "1a", 0, 0, 0], ["Li", "1g", 0.5, 0, 0.5], ["Co", "1e", 0.5, 0.5, 0], ["Br", "2m", 0.2689, 0, 0.767], ["Br", "2n", 0.2601, 0.5, 0.24]], "relaxed_in": "r²SCAN+U (U = 2.3 eV on Co)", "before_relaxation": {"source": "a calculated one, made by putting other elements into a structure from the Materials Project or the Crystallography Open Database and relaxing it with the learned potential PET-OMat", "space_group": "Cmmm", "cell": {"a": 7.841, "b": 10.965, "c": 3.815}, "sites": [["Li", "4e", 0.25, 0.25, 0], ["Co", "2c", 0.5, 0, 0.5], ["Br", "4g", 0.2728, 0, 0], ["Br", "4j", 0, 0.2616, 0.5]]}}, "values": {"formation_energy_eV_per_atom": -1.291, "energy_above_hull_meV_per_atom": 6, "band_gap_eV": 2.82, "gap_is_direct": false, "least_direct_gap_eV": 2.86, "density_g_per_cm3": 4.04, "volume_Å3_per_atom": 23.07, "magnetic_order": "antiferromagnetic", "kind_of_order_is_decided_in_this_method": true, "net_moment_μB_per_formula_unit": 0.0, "dimensions_of_bonding": 3, "is_polar": false, "nearest_neighbours_Å": {"Co–Br": 2.62, "Li–Br": 2.72}, "neighbours": {"Li1": "6 Br (4 at 2.72 and 2 at 2.74 Å) [LiBr₆ octahedron, angles 86 to 94°]", "Li2": "6 Br at 2.72 Å [LiBr₆ octahedron, angles 85 to 95°]", "Co": "6 Br at 2.62 Å [CoBr₆ octahedron, angles 87 to 93°]", "Br1": "2 Co at 2.62 Å and 2 Li at 2.72 and 2.74 Å", "Br2": "1 Co at 2.62 Å and 4 Li at 2.72 Å"}, "shortest_distances_of_other_pairs_Å": {"Li–Li": 3.82, "Co–Co": 3.82, "Li–Co": 3.84}, "lowest_mixture_of_other_formulas": [{"formula": "LiBr", "space_group": "P6_3mc", "share_of_atoms": 0.571, "formation_energy_eV_per_atom": -1.743, "structure_is_from": "the Materials Project"}, {"formula": "CoBr2", "space_group": "P-3m1", "share_of_atoms": 0.429, "formation_energy_eV_per_atom": -0.703, "structure_is_from": "the Materials Project"}], "energy_above_that_mixture_meV_per_atom": 6}, "notes_on_the_results": {"notes": ["The crystal's structure is within 0.1 Å of space group Cmmm.", "The crystal's relaxation began in space group Cmmm with 7 atoms in the primitive cell, and didn't keep that symmetry.", "Through its 6 Br, each Li shares edges with 4 Li and 4 Co, and corners with 6 Li (Li–Br–Li 174 to 175°). Through its 6 Br, Co shares edges with 8 Li and 2 Co.", "The LiBr in the mixture lies 7 meV per atom below its usual form, which is in space group Fm-3m (COD 9008664).", "Learned potentials relaxed some other structures of this formula and put them higher, and DFT didn't calculate them, so one may still be lower.", "Occupations of the d shells' natural orbitals, out of 1 for each spin, with U = 2.3 eV on Co: Co, majority 1.00 × 5 and minority 1.00, 0.99, 0.15, 0.14, 0.03.", "The electrons with a U may settle in several states, and this is the lowest that a search found in this cell. The orbitals with a U have less symmetry than the starting structure, and the atoms were free to follow."]}, "run_times": {"relaxation_and_ground_state": ["r²SCAN+U single point, 21 runs: from 6 s (7 atoms, 36 k-points, spin-polarised, light settings) to 25 s (14 atoms, 3×3×3 k-mesh, spin-polarised, light settings) on 4 vCPUs (Intel Xeon), summing to 5.5 min.", "r²SCAN+U search for the lowest filling of the orbitals, 4 runs (spin-polarised, light settings): from 28 s (14 atoms, 8 k-points) to 52 s (7 atoms, 16 k-points) on 4 vCPUs (Intel Xeon), summing to 2.6 min.", "r²SCAN+U relaxation, 4 runs (7 atoms, 54 k-points, spin-polarised): from 7 s (2 steps) to 34 s (6 steps) on 4 vCPUs (Intel Xeon), summing to 76 s.", "r²SCAN+U relaxation, 3 runs (spin-polarised): from 9 s (14 atoms, 120 k-points, 2 steps) to 20 s (7 atoms, 240 k-points, 4 steps) on 16 vCPUs, summing to 39 s.", "r²SCAN+U single point with band energies, 3 runs (14 atoms, 120 k-points, spin-polarised): from 8 s (bands at 30 k-points) to 41 s (bands at 88 k-points) on 16 vCPUs, summing to 67 s.", "Together these used 65 vCPU-minutes."]}}